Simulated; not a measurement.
{"formula": "Sc6Pd7Al16", "space_group": "Fm-3m", "property": "plasma frequency and Fermi velocity", "method": {"name": "r²SCAN", "program": "The DFT code and BoltzTraP2 26.3.1", "known_error": "In our tests on 28 metals, its plasma frequencies missed the measured ones by 13% in the median and were mostly too high, most of all in the magnets Fe and FeSn, at 1.7 and 2.6 times the measured."}, "notes": ["BoltzTraP2 interpolated the bands from 752 irreducible k-points. The sums over the Fermi surface are at 300 K, without spin–orbit coupling. The plasma frequency is Drude's, unscreened. All electrons are taken to have one mean free path λ, which isn't calculated. Correlations that make electrons heavier are left out.", "These are the figures of the magnetic order that is given, and can change much with that order."], "caution": "The crystal's structure or ground state is in some doubt; see the notes after the results.", "values": {"plasma_frequency_eV": 2.43, "rms_fermi_velocity_1e5_m_per_s": 2.76, "resistivity_times_mean_free_path_1e-16_ohm_m2": 27.4, "spin_polarisation_of_current_percent": -11}, "structure": {"cell": {"a": 12.408}, "sites": [["Sc", "24e", 0.308, 0, 0], ["Pd", "4a", 0, 0, 0], ["Pd", "24d", 0, 0.25, 0.25], ["Al", "32f", 0.1202, 0.1202, 0.1202], ["Al", "32f", 0.3327, 0.3327, 0.3327]], "relaxed_in": "r²SCAN", "starting_structure": "a calculated one from the Materials Project"}, "ground_state": {"method": "r²SCAN", "program": "dft", "energy_above_hull_meV_per_atom": 6, "magnetic_order": "ferromagnetic", "kind_of_order_is_decided_in_this_method": false}, "notes_on_the_results": {"notes": ["The mean plasma frequency is 1.62 eV for the majority spin and 1.81 eV for the minority spin, which add in squares. In these sums the two spins have 0.30 and 0.18 states per eV and atom, with root-mean-square velocities of 2.33 and 3.35 × 10⁵ m/s. With one relaxation time, the current's spin polarisation is 11%, in favour of the minority spin.", "The remaining notes are on the crystal's structure and ground state.", "The magnetic order is undecided, since the lowest states are too close to rank with confidence. DFT often gives a metal weak moments that the real one lacks, so this one's may not be real."]}, "run_times": {"this_property": ["r²SCAN single point with band energies, 12 runs (29 atoms, 6×6×6 k-mesh, spin-polarised): from 15 s (bands at 16 k-points) to 1.9 min (bands at 376 k-points) on 16 vCPUs (AMD EPYC), summing to 14 min.", "BoltzTraP2, band interpolation and Boltzmann transport, 6 runs (29 atoms, 21 bands): from 4 s (16 irreducible k-points) to 21 s (752 irreducible k-points) on 4 vCPUs (AMD EPYC), summing to 50 s.", "Together these used 3.9 vCPU-hours."]}}